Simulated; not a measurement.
{"formula": "Ag2V4O11", "space_group": "C2/m", "property": "point defect", "of": {"defect": "Cl on O's site", "site": ["O", "4i", 0.1782, 0, 0.0172]}, "method": {"name": "HSE06 supercell at one k-point, with the atoms held where r²SCAN left them after a search in PBEsol, and corrected for its size", "program": "VASP 6.6.1, with our DFT code for the band gap and the permittivities, and pydefect 0.10.1 for the correction"}, "notes": ["Only the nearest neighbours are listed, so longer bonds may be left out.", "The remaining notes are on the crystal's structure and ground state.", "r²SCAN puts Cu's and Ag's filled d levels too high, so such a compound's gap is typically 0.8 to 1.5 eV too narrow, and can close."], "caution": "Some of these results are doubtful; see the notes after them.", "values": {"host_band_gap_eV": 1.9, "stable_charges": [1, 0], "transition_levels": [{"charges": "+1/0", "above_valence_band_eV": 1.48, "below_conduction_band_eV": 0.41}]}, "structure": {"cell": {"a": 15.271, "b": 3.542, "c": 9.449, "beta": 127.24}, "sites": [["Ag", "4i", 0.1172, 0, 0.7261], ["V", "4i", 0.1461, 0, 0.15], ["V", "4i", 0.3663, 0, 0.5776], ["O", "2a", 0, 0, 0], ["O", "4i", 0.1652, 0, 0.4092], ["O", "4i", 0.1782, 0, 0.0172], ["O", "4i", 0.3187, 0, 0.3584], ["O", "4i", 0.3465, 0, 0.7819], ["O", "4i", 0.5005, 0, 0.3119]], "relaxed_in": "r²SCAN", "starting_structure": "a measured one from the Crystallography Open Database"}, "ground_state": {"method": "r²SCAN", "program": "our DFT code", "energy_above_hull_meV_per_atom": 4, "magnetic_order": "none"}, "notes_on_the_results": {"notes": ["Charges from +1 to −1 were calculated, in a supercell of 102 atoms whose images lie 10.1 Å apart. There, at one mean-value k-point, away from Γ, VASP relaxed twelve defect structures with PBEsol, and then, with r²SCAN, the best at each charge that the defect held. A relaxation stops, often at its first step in the second functional, once it is predicted to gain under 4 meV more in the first or 8 meV in the second, and that gain is counted. One that runs out of steps may have up to 50 meV left. The size correction (after Kumagai and Oba) uses a static permittivity of 10 to 51 by axis. Of three sites it is on the one that is lowest at a charge of +1, by 0.07 and 2.26 eV in PBEsol. Its other charges were started only there, and on another site its levels may differ. Of the six sites that O has, only three were calculated.", "VASP then ran HSE06 on two of the defect's structures and on the perfect cell, with the atoms held. Those are the states that were stable in r²SCAN or might become so, and the hybrid hasn't tested any other charge. The valence-band top is the perfect cell's highest level, moved by r²SCAN's step from its k-point to the true top, and the gap of 1.9 eV is HSE06's by our DFT code.", "As the Fermi level rises through the gap, the defect's charge goes from +1 to 0. (+1/0) lies 1.48 eV above the valence-band top and 0.41 eV below the conduction-band bottom. No negative state was found to be stable in the gap.", "Counting from the valence-band top, the study from r²SCAN's energies, in the same gap, has (+1/0) shallow, about 0.027 eV from the conduction-band bottom by a hydrogen-like model.", "At a charge of +1, it has 1 V at 2.21 Å and 1 Ag at 2.56 Å, where O had 1 V at 1.60 Å and 1 Ag at 2.31 Å, and lies 0.3 Å off the site. At a charge of 0, with one unpaired electron and 62% of the atoms' spin on one V, it has 1 V at 2.19 Å and 1 Ag at 2.59 Å, where O had 1 V at 1.60 Å and 1 Ag at 2.31 Å, and lies 0.3 Å off the site.", "At a charge of 0, HSE06 leaves a force of 2.3 eV/Å, net of any in the perfect cell, on an atom, so that state might gain up to some tenths of an eV by relaxing.", "At a charge of −1 the extra electrons spread widely from each of the search's usual starting structures that settled in PBEsol, whose conduction band lies too low. So three distorted starting structures were relaxed again at a k-point where that band lies 0.12 eV higher. None gave a settled structure with those electrons localised in the gap. A DX centre isn't ruled out."], "on_the_method": {"known_error": "Twenty donors' levels were 0.13 eV from measured ones on average, but the eight deeper than 0.1 eV were 0.3 off and the worst 1.2."}}, "run_times": {"this_property": ["Our DFT code, r²SCAN single point (17 atoms, 48 k-points): 9 s on 4 vCPUs (AMD EPYC).", "Our DFT code, HSE06 single point with band energies (17 atoms, 81 k-points, bands at 8 k-points): 3.9 min on 16 vCPUs (AMD EPYC).", "Our DFT code, r²SCAN single point with band energies (17 atoms, 108 k-points, bands at 4 k-points): 21 s on 4 vCPUs (AMD EPYC).", "Our DFT code, r²SCAN DFPT Γ-point phonons, permittivity and Born charges with their ground state (17 atoms, 120 k-points, further k-points of its own for the field's response): 73 s on 16 vCPUs (AMD EPYC).", "pydefect, finite-size charge corrections, 12 runs: 2 to 4 s each on 4 vCPUs, summing to 37 s.", "Its runs, timed or not, include those on the perfect crystal, and the semilocal search for the defect's structures."]}}